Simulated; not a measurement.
{"formula": "Sc2HfCu3", "space_group": "Cmmm", "property": "orbital make-up of the electronic states", "method": {"name": "r²SCAN, with Löwdin's projections of the states", "program": "our DFT code", "known_error": "In our tests on 61 crystals, our DFT code and VASP agreed within 0.05 eV on a centre and 1 point on a share nine times in ten, but another choice of orbitals often changes a share by 10 to 60% of itself, and typically moves a centre by 0.1 eV, or by 0.3 for an early metal's d and 0.7 for a metal's p."}, "notes": ["Our DFT code projects the states on free atoms' orbitals, made orthogonal by Löwdin's method, and our own script averages over energy, so counts and shares are approximate.", "A shell's centre is the mean energy of the middle 80% of its filled states, over all its element's atoms, and its marks are the means around their 10% and 90% points. Its count includes its share of the bonds, so a formally empty shell has one too.", "Energies are from the Fermi level, and states are counted down to −12 eV, or −17 for Sc 3d and Hf 5d. A shell may have gaps between its marks, so its centre is a mean and needn't be a level. Weight in a distant band can pull a mark far out, and the centre too.", "Densities of states are of both spins, and are converged to about 5%, except beside narrow peaks and in dips. Those at the Fermi level are averaged over about 0.1 eV, so beside a steep edge they take in its tail.", "The rest of the states lies in shells that aren't named, such as most elements' outer s, or in no orbital, as between the atoms. Most metals' empty p shells aren't projected on, so their neighbours' counts and shares take in part of that weight.", "The d shell of Sc is wide enough to take in part of the neighbours' states, so its weight in the filled states and at the Fermi level can be too high.", "These states are calculated without spin–orbit coupling, which would split Hf 5d."], "structure": {"cell": {"a": 4.581, "b": 13.753, "c": 3.217}, "sites": [["Sc", "4i", 0, 0.3311, 0], ["Hf", "2a", 0, 0, 0], ["Cu", "2c", 0.5, 0, 0.5], ["Cu", "4j", 0, 0.1603, 0.5]], "relaxed_in": "r²SCAN", "starting_structure": "a calculated one from the Alexandria database"}, "values": {"filled_shells": {"Sc 3d": {"electrons_per_atom": 1.9, "centre_eV": -2.0, "lower_mark_eV": -4.3, "upper_mark_eV": -0.3}, "Hf 5d": {"electrons_per_atom": 3.3, "centre_eV": -2.39, "lower_mark_eV": -4.6, "upper_mark_eV": -0.3}, "Cu 3d": {"electrons_per_atom": 9.6, "centre_eV": -3.52, "lower_mark_eV": -4.1, "upper_mark_eV": -2.8}}, "states_at_the_fermi_level_per_eV_per_atom": 0.76, "mean_states_per_eV_per_atom_in_ranges_from_the_fermi_level": {"−1.5 to 0 eV": 0.61, "−0.3 to 0 eV": 0.63, "0 to 0.3 eV": 1.07, "0 to 1.5 eV": 0.89}, "shares_at_the_fermi_level_percent": {"Sc 3d": 35, "Hf 5d": 30, "Cu 3d": 9, "the rest": 26}, "states_at_the_fermi_level_per_eV_per_atom_of_its_element": {"Sc 3d": 0.8, "Hf 5d": 1.37, "Cu 3d": 0.14}}, "ground_state": {"method": "r²SCAN", "program": "our DFT code", "energy_above_hull_meV_per_atom": 34, "magnetic_order": "none"}, "notes_on_the_results": {"notes": ["Within 1.5 eV of the Fermi level the density of states, per eV and atom and averaged over about 0.1 eV, is highest (1.30) at +0.45 eV. It stays above half of that from −0.08 to +0.68 eV. Within 1.5 eV of the Fermi level it is lowest (0.13) at +0.85 eV."]}, "run_times": {"this_property": ["Our DFT code, r²SCAN single point with density of states (6 atoms, 704 k-points, 4,500-point k-mesh for the density of states): 26 s on 16 vCPUs (AMD EPYC)."]}}